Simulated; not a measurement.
{"formula": "Sr2ZnPdO5", "space_group": "Cmc2_1", "property": "doping limits", "method": {"name": "r²SCAN supercells of the charged native defects, at one k-point, corrected for their size, and set against HSE06's band edges", "program": "VASP 6.6.1, with our DFT code for the band edges and the permittivity, and pydefect 0.10.1 for the correction", "known_error": "Where two crystals' limits differed by 0.75 eV or more, the one with the lower value had reached the higher measured carrier density in 26 of 26 p-type pairs, mostly against three oxides, and 36 of 47 n-type ones, and in wide gaps the limits can be too hopeful by 0.7 eV or more."}, "notes": ["A limit is the Fermi level at which the first of these native defects costs nothing, and says nothing of whether a dopant dissolves or is shallow.", "The remaining notes are on the crystal's structure and ground state.", "The gap of an oxide of Zn, Cd, In or tetravalent Sn in r²SCAN is often half the real one."], "caution": "Some of these results are doubtful; see the notes after them.", "structure": {"cell": {"a": 3.28, "b": 14.184, "c": 10.296}, "sites": [["Sr", "4a", 0, 0.0998, 0], ["Sr", "4a", 0, 0.1297, 0.3717], ["Zn", "4a", 0, 0.4496, 0.2193], ["Pd", "4a", 0, 0.2174, 0.6521], ["O", "4a", 0, 0.0723, 0.6232], ["O", "4a", 0, 0.2745, 0.0289], ["O", "4a", 0, 0.2989, 0.2735], ["O", "4a", 0, 0.358, 0.678], ["O", "4a", 0, 0.4989, 0.3881]], "relaxed_in": "r²SCAN", "starting_structure": "a calculated one from the Alexandria database"}, "values": {"host_band_gap_eV": 1.92, "p_type_limit_above_valence_band_eV": 0.72, "n_type_limit_below_conduction_band_eV": 0.07, "growth_for_these_limits": "the one that needs the least gas", "are_only_lower_bounds": true}, "ground_state": {"method": "r²SCAN", "program": "our DFT code", "energy_above_hull_meV_per_atom": 63, "magnetic_order": "none"}, "notes_on_the_results": {"notes": ["The limits are from vacancies of Sr, Zn, Pd and O; interstitial Sr, Zn, Pd and O; the antisites O on Sr, O on Zn, O on Pd, Sr on O, Zn on O, Pd on O, Pd on Sr, Pd on Zn, Sr on Pd and Zn on Pd. Of the sites of O, only three were calculated. Net charges are in brackets, with any spin. With its electrons paired, each is taken at its usual charges, or, if it has none, at growing charges of both signs, up to one that is too great for it, and beyond 4 only as far as its ions' full charges lead. Unpaired electrons are tried where one of those states has a level for them. A listed state needn't be the defect's stable one anywhere in the gap, and at a high charge may include carriers that the host traps beside it. The supercell has 90 atoms, and its images lie 10.3 Å apart. There, at one mean-value k-point, away from Γ, VASP relaxed 161 defect structures with PBEsol, and then, with r²SCAN, each defect's best at each charge that it held. A relaxation stops, often at its first step in the second functional, once it is predicted to gain under 4 meV more in the first or 8 meV in the second, and that gain is counted. One that runs out of steps may have up to 50 meV left. The size correction (after Kumagai and Oba) uses a static permittivity of 12.5 to 17.6 by axis.", "Aligned by the mean electrostatic potential, HSE06's valence-band top lies 0.91 eV below r²SCAN's, and its conduction-band bottom 0.35 eV above r²SCAN's, whose gap is 0.65 eV with the supercell's settings. The chemical potentials are bounded by the crystal's competing phases, calculated in our DFT code with r²SCAN at 0 K, and by O₂ at 1000 K and 1 bar, with free energies from CODATA and the NIST-JANAF tables. Any lower form of its own formula is ignored. These energies put the crystal 63 meV per atom above its competing phases of other formulas, so it is taken as level with them, which narrows the chemical potentials' range or fixes them. No growth is in equilibrium with so unstable a crystal. Its own atoms' chemical potentials are on average 0.06 eV higher than those that are used, and one element's may be many times that, which could shift a limit either way.", "p-type limit: 0.72 eV, counted from the valence-band top into the gap. With the Fermi level there, Pd on Sr (+, spin 1/2) costs nothing. This is with chemical potentials, counted from the elements at 0 K, of −6.02 eV for Sr, −2.88 eV for Zn, −0.97 eV for Pd and −0.39 eV for O, in equilibrium with solid ZnO from the Materials Project, solid Sr₂Pd₃O₈ from Alexandria, solid Sr₃ZnPdO₆ (structure by analogy) and solid SrPd₃O₄ from the Materials Project. By these energies the crystal can't form from O₂ at 1000 K and 1 bar (−1.10 eV for O), so the growth that needs the least of that gas is taken, whether or not it is the best. For p-type doping it is usually the worst. The limit depends on how stable solid Sr₂Pd₃O₈ and solid Sr₃ZnPdO₆ really are, for which only a predicted structure was used.", "In that growth, with the Fermi level at the valence-band top, the formation energies, in the order in which the donors would pin it, are −0.72 eV for Pd on Sr (+, spin 1/2), −1.26 eV for Pd on Sr (2+), −0.33 eV for Pd on Zn (2+), 0.37 eV for the O vacancy (2+), 0.54 eV for interstitial Zn (2+), 0.34 eV for Pd on Zn (+, spin 3/2), 1.63 eV for Pd on O (3+, spin 1/2), 2.76 eV for Sr on O (4+), 0.72 eV for the O vacancy (+, spin 1/2), 3.25 eV for Pd on O (4+), 2.89 eV for Sr on O (3+, spin 1/2), 2.23 eV for interstitial Pd (2+), 2.75 eV for Pd on O (2+), 2.85 eV for Zn on O (2+), 2.86 eV for interstitial Sr (2+), 1.73 eV for interstitial Zn (+, spin 1/2), 1.94 eV for O on Zn (+, spin 1/2), 3.97 eV for Sr on O (2+), 3.69 eV for Pd on O (+, spin 1/2), 3.71 eV for interstitial Pd (+, spin 1/2) and 4.34 eV for interstitial Sr (+, spin 1/2). Where a defect costs more at a greater charge, by these energies it never takes that charge with the Fermi level in the gap. For Zn on O (4+) there is only a rough estimate from PBEsol, by which it would pin the Fermi level later. Pd on Sr (+, spin 1/2) has 6 O at 2.10 to 2.63 Å, where Sr had 6 O at 2.44 to 2.75 Å, and lies 0.5 Å off the site.", "n-type limit: 0.07 eV, counted from the conduction-band bottom into the gap. With the Fermi level there, Zn on Pd (2−) costs nothing. By HSE06's edges that is too near the edge to tell whether n-type doping is hindered. This is in the same growth. The limit depends on how stable solid Sr₂Pd₃O₈ and solid Sr₃ZnPdO₆ really are, for which only a predicted structure was used.", "In that growth, with the Fermi level at the conduction-band bottom, the formation energies, in the order in which the acceptors would pin it, are −0.14 eV for Zn on Pd (2−), 0.79 eV for the Pd vacancy (4−), 0.43 eV for Sr on Pd (2−), 0.44 eV for the Sr vacancy (2−), 2.84 eV for O on Pd (5−, spin 1/2), 1.71 eV for O on Pd (3−, spin 1/2), 1.87 eV for the Pd vacancy (3−, spin 1/2), 2.67 eV for O on Pd (4−), 1.41 eV for the Zn vacancy (2−), 1.56 eV for O on Sr (2−), 1.59 eV for interstitial O (2−), 2.05 eV for O on Pd (2−, spin 1), 2.06 eV for O on Zn (2−), 4.74 eV for Zn on O (4−), 1.58 eV for the Zn vacancy (−, spin 1/2), 2.09 eV for the Sr vacancy (−, spin 1/2), 4.26 eV for Zn on O (2−), 2.13 eV for O on Zn (−, spin 1/2), 5.19 eV for Sr on O (2−), 2.65 eV for O on Pd (−, spin 1/2), 3.19 eV for O on Sr (−, spin 1/2) and 3.45 eV for Pd on O (−, spin 1/2). Where a defect costs more at a greater charge, by these energies it never takes that charge with the Fermi level in the gap. For Sr on O (4−) there is only a rough estimate from PBEsol, by which it would pin the Fermi level later. Zn on Pd (2−) has 6 O at 2.04 to 2.28 Å, where Pd had 6 O at 2.01 to 2.08 Å.", "Interstitial Sr (3+), interstitial Pd (4+), interstitial Pd (3+), O on Sr (2+), O on Sr (+), O on Zn (2+), O on Pd (2+), O on Pd (+), Zn on O (3+), Pd on O (6+), Pd on O (5+), Sr on Pd (−) and Zn on Pd (−) are left out, since each doesn't hold that charge here, and takes electrons from the valence band or from distant atoms. Interstitial O (−), O on Sr (4−), O on Sr (3−), O on Zn (4−), O on Zn (3−), O on Pd (6−) and Pd on O (2−) are left out, since each doesn't hold that charge here, and gives electrons to the conduction band or to distant atoms. Whether a defect holds a charge was tested only in PBEsol or r²SCAN, so a state that is left out might be held with the Fermi level between r²SCAN's band edge and HSE06's. Both limits lie beyond r²SCAN's own band edges, so such a state could pin the Fermi level sooner. One of the runs for O on Sr (4−) gave no usable energy, so a cheaper form may have been missed. A hole or an electron in a wide orbital that is made of a band's own states is taken to move with that band's edge from r²SCAN to HSE06. The formation energies above include that change, which is 0.35 eV for interstitial Sr (+, spin 1/2), 0.35 eV for interstitial Pd (+, spin 1/2), 1.83 eV for Pd on O (4+), 0.91 eV for the Sr vacancy (−, spin 1/2), 0.91 eV for the Pd vacancy (3−, spin 1/2), 0.91 eV for O on Sr (−, spin 1/2), 0.71 eV for O on Pd (4−) and 0.71 eV for O on Pd (5−, spin 1/2).", "A self-trapped electron in the perfect crystal, which isn't counted here, costs nothing with the Fermi level perhaps 0.32 eV below the conduction-band bottom, so by this method it pins the Fermi level there first."]}, "run_times": {"this_property": ["Our DFT code, r²SCAN single point (18 atoms, 81 k-points): 49 s on 4 vCPUs (Intel Xeon).", "Our DFT code, HSE06 single point with band energies (18 atoms, 80 k-points, bands at 4 k-points): 2.2 min on 16 vCPUs (AMD EPYC).", "Our DFT code, r²SCAN single point with band energies (18 atoms, 80 k-points, bands at 4 k-points): 23 s on 4 vCPUs (Intel Xeon).", "Our DFT code, r²SCAN DFPT Γ-point phonons, permittivity and Born charges with their ground state (18 atoms, 120 k-points, further k-points of its own for the field's response): 76 s on 16 vCPUs (AMD EPYC).", "pydefect, finite-size charge corrections, 208 runs: 2 to 3 s each on 4 vCPUs, summing to 7.7 min.", "Its runs, timed or not, include those on the perfect crystal, and any on an element, but not those behind its hull of competing phases."]}}